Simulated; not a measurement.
{"material": "amorphous Ca₀.₇Zr₀.₃O₁.₃ on 4H-SiC", "family": "amorphous insulators on GaN and silicon carbide", "design": {"channel": "4H-SiC", "host": "Ca", "guest": "Zr", "share": 0.3, "nitrogen": 0}, "what": "one periodic stack of amorphous Ca₀.₇Zr₀.₃O₁.₃ and 4H-SiC(0001), with two interfaces", "formula": "Ca30Zr13C120H24O68Si120", "method": "Quenched from the melt with the learned potential PET-MAD, and partly relaxed in r²SCAN with the channel's inner planes held. The barriers use this stack's line-up, HSE06 edges for the channel, and dielectric-dependent PBE0 edges for the vibrating glass. The channel is two mirrored halves, whose backs are capped with hydrogen and face each other across a gap.", "check_against_measurements": {"summary": "Barriers for holes were compared with 18 photoemission values from three groups, mostly of simple oxides on GaN. A change of insulator within one group's values was 0.63 eV off, against 1.03 eV for predicting no change, but among the metal oxides alone it was hardly better than predicting no change. Barriers for electrons failed the same check (1.6 eV off, no better than no change), and oxynitrides, the interface's own dipole and the other properties are unchecked.", "properties": {"barrier for holes": {"bar": "missed, with an error in a change of 0.63 eV, where 0.5 was allowed and predicting no change gives 1.03", "least_change_taken_as_resolved": "0.65 eV"}}, "failed": {"barrier for electrons": "an error in a change of 1.63 eV, against a bar of 0.50 and 1.60 for predicting no change"}}, "known_limit": "Against 12 measured cases on GaN and SiC, ten of this method's conduction edges were within about 0.8 eV, as often high as low. MgO's was about 3 eV too low, and that of an oxide of Al and Ti 1.5 eV too high. So a change in the barrier for electrons between insulators was no better than predicting none.", "caveats": ["By our own rule, a cell is partly crystallised if its cations' strongest Bragg peak is over half a perfect crystal's. Glassy ones have 0.15 to 0.4 of it, and some lie between.", "The hybrid's gaps of these glasses can miss those of real films by about 2 eV either way. Silica's is 9.9 eV against a measured 8.9 (Afanas'ev and Stesmans, 2000), and MgO's barriers on GaN are 2.3 eV for holes and 0.1 for electrons, against a measured 1.2 and 2.8 (Supardan and colleagues, 2019)."], "quench_ps": 13.8, "partly_crystallised": false, "strongest_bragg_peak_of_the_cations": 0.182, "barriers_ev": {"electrons": -0.981, "holes": 3.425}, "r2scan_gap_at_one_k_point_ev": 1.291, "largest_force_left_ev_angstrom": 0.354, "structure_from_learned_potential": {"lattice_angstrom": [[9.228, 5.328, 0.0], [-9.228, 5.328, 0.0], [0.0, 0.0, 50.374]], "sites_fractional": [["Si", 0.0017, 0.5051, 0.5452], ["Si", 0.1654, 0.8352, 0.5437], ["Si", 0.9993, 0.005, 0.5441], ["Si", 0.1664, 0.3394, 0.5448], ["Si", 0.3337, 0.6697, 0.5438], ["Si", 0.3329, 0.1693, 0.5449], ["Si", 0.5003, 0.5024, 0.5444], ["Si", 0.6667, 0.8355, 0.5434], ["Si", 0.4995, 0.9999, 0.5451], ["Si", 0.6663, 0.3319, 0.546], ["Si", 0.8332, 0.6708, 0.5445], ["Si", 0.832, 0.1689, 0.5441], ["C", 0.1668, 0.6688, 0.5313], ["C", 0.3337, 0.0023, 0.532], ["C", 0.1667, 0.1716, 0.5323], ["C", 0.3334, 0.5022, 0.5317], ["C", 0.4999, 0.8351, 0.5315], ["C", 0.501, 0.3349, 0.5322], ["C", 0.6668, 0.6683, 0.5314], ["C", 0.8329, 0.0027, 0.5311], ["C", 0.6649, 0.167, 0.5318], ["C", 0.8329, 0.5021, 0.5329], ["C", 0.9988, 0.8367, 0.5316], ["C", 1.0, 0.3372, 0.532], ["Si", 0.1665, 0.6667, 0.4941], ["Si", 0.3338, 0.0007, 0.4945], ["Si", 0.1667, 0.1677, 0.4945], ["Si", 0.3331, 0.5, 0.4943], ["Si", 0.4999, 0.8338, 0.4942], ["Si", 0.5004, 0.3334, 0.4947], ["Si", 0.6667, 0.6667, 0.4941], ["Si", 0.8332, 0.0004, 0.494], ["Si", 0.6659, 0.1667, 0.4945], ["Si", 0.8331, 0.5001, 0.4948], ["Si", 0.9995, 0.8338, 0.4942], ["Si", 0.0001, 0.3342, 0.4944], ["C", 0.1667, 0.5, 0.4816], ["C", 0.3333, 0.8333, 0.4816], ["C", 0.1667, 1.0, 0.4816], ["C", 0.3333, 0.3333, 0.4816], ["C", 0.5, 0.6667, 0.4816], ["C", 0.5, 0.1667, 0.4816], ["C", 0.6667, 0.5, 0.4816], ["C", 0.8333, 0.8333, 0.4816], ["C", 0.6667, 1.0, 0.4816], ["C", 0.8333, 0.3333, 0.4816], ["C", 0.0, 0.6667, 0.4816], ["C", 0.0, 0.1667, 0.4816], ["Si", 0.1667, 0.5, 0.444], ["Si", 0.3333, 0.8333, 0.444], ["Si", 0.1667, 1.0, 0.444], ["Si", 0.3333, 0.3333, 0.444], ["Si", 0.5, 0.6667, 0.444], ["Si", 0.5, 0.1667, 0.444], ["Si", 0.6667, 0.5, 0.444], ["Si", 0.8333, 0.8333, 0.444], ["Si", 0.6667, 1.0, 0.444], ["Si", 0.8333, 0.3333, 0.444], ["Si", 0.0, 0.6667, 0.444], ["Si", 0.0, 0.1667, 0.444], ["C", 0.1667, 0.6667, 0.4315], ["C", 0.3333, 0.0, 0.4315], ["C", 0.1667, 0.1667, 0.4315], ["C", 0.3333, 0.5, 0.4315], ["C", 0.5, 0.8333, 0.4315], ["C", 0.5, 0.3333, 0.4315], ["C", 0.6667, 0.6667, 0.4315], ["C", 0.8333, 0.0, 0.4315], ["C", 0.6667, 0.1667, 0.4315], ["C", 0.8333, 0.5, 0.4315], ["C", 0.0, 0.8333, 0.4315], ["C", 0.0, 0.3333, 0.4315], ["Si", 0.1667, 0.6667, 0.3941], ["Si", 0.3333, 0.0, 0.3941], ["Si", 0.1667, 0.1667, 0.3941], ["Si", 0.3333, 0.5, 0.3941], ["Si", 0.5, 0.8333, 0.3941], ["Si", 0.5, 0.3333, 0.3941], ["Si", 0.6667, 0.6667, 0.3941], ["Si", 0.8333, 0.0, 0.3941], ["Si", 0.6667, 0.1667, 0.3941], ["Si", 0.8333, 0.5, 0.3941], ["Si", 0.0, 0.8333, 0.3941], ["Si", 0.0, 0.3333, 0.3941], ["C", 1.0, 0.5, 0.3817], ["C", 0.1667, 0.8333, 0.3817], ["C", 0.0, 0.0, 0.3817], ["C", 0.1667, 0.3333, 0.3817], ["C", 0.3333, 0.6667, 0.3817], ["C", 0.3333, 0.1667, 0.3817], ["C", 0.5, 0.5, 0.3817], ["C", 0.6667, 0.8333, 0.3817], ["C", 0.5, 1.0, 0.3817], ["C", 0.6667, 0.3333, 0.3817], ["C", 0.8333, 0.6667, 0.3817], ["C", 0.8333, 0.1667, 0.3817], ["Si", 1.0, 0.5, 0.3441], ["Si", 0.1667, 0.8333, 0.3441], ["Si", 0.0, 0.0, 0.3441], ["Si", 0.1667, 0.3333, 0.3441], ["Si", 0.3333, 0.6667, 0.3441], ["Si", 0.3333, 0.1667, 0.3441], ["Si", 0.5, 0.5, 0.3441], ["Si", 0.6667, 0.8333, 0.3441], ["Si", 0.5, 1.0, 0.3441], ["Si", 0.6667, 0.3333, 0.3441], ["Si", 0.8333, 0.6667, 0.3441], ["Si", 0.8333, 0.1667, 0.3441], ["C", 0.1667, 0.6667, 0.3316], ["C", 0.3333, 0.0, 0.3316], ["C", 0.1667, 0.1667, 0.3316], ["C", 0.3333, 0.5, 0.3316], ["C", 0.5, 0.8333, 0.3316], ["C", 0.5, 0.3333, 0.3316], ["C", 0.6667, 0.6667, 0.3316], ["C", 0.8333, 0.0, 0.3316], ["C", 0.6667, 0.1667, 0.3316], ["C", 0.8333, 0.5, 0.3316], ["C", 0.0, 0.8333, 0.3316], ["C", 0.0, 0.3333, 0.3316], ["H", 0.1667, 0.6667, 0.3103], ["H", 0.3333, 0.0, 0.3103], ["H", 0.1667, 0.1667, 0.3103], ["H", 0.3333, 0.5, 0.3103], ["H", 0.5, 0.8333, 0.3103], ["H", 0.5, 0.3333, 0.3103], ["H", 0.6667, 0.6667, 0.3103], ["H", 0.8333, 0.0, 0.3103], ["H", 0.6667, 0.1667, 0.3103], ["H", 0.8333, 0.5, 0.3103], ["H", 0.0, 0.8333, 0.3103], ["H", 0.0, 0.3333, 0.3103], ["Si", 0.9978, 0.5058, 0.0007], ["Si", 0.164, 0.8345, 0.9992], ["Si", 0.999, 0.0045, 0.998], ["Si", 0.169, 0.3377, 0.0], ["Si", 0.3296, 0.6677, 0.0002], ["Si", 0.3346, 0.1707, 0.0009], ["Si", 0.5015, 0.5006, 0.9994], ["Si", 0.6644, 0.8329, 0.9995], ["Si", 0.4997, 0.9992, 0.9988], ["Si", 0.6633, 0.3316, 0.9996], ["Si", 0.8319, 0.6687, 0.9993], ["Si", 0.8378, 0.1757, 0.9988], ["C", 0.1647, 0.6695, 0.0129], ["C", 0.3336, 0.0015, 0.0118], ["C", 0.1657, 0.1689, 0.0118], ["C", 0.3346, 0.5019, 0.0122], ["C", 0.4982, 0.8342, 0.0123], ["C", 0.5002, 0.3349, 0.013], ["C", 0.6662, 0.6677, 0.0125], ["C", 0.8333, 0.0042, 0.0111], ["C", 0.6666, 0.1666, 0.0116], ["C", 0.8295, 0.5004, 0.0122], ["C", 0.9986, 0.8375, 0.0116], ["C", 0.003, 0.3392, 0.0124], ["Si", 0.1662, 0.6672, 0.05], ["Si", 0.3336, 0.0, 0.0496], ["Si", 0.1661, 0.1667, 0.0497], ["Si", 0.3336, 0.5003, 0.0498], ["Si", 0.4998, 0.8338, 0.0497], ["Si", 0.5004, 0.3339, 0.0501], ["Si", 0.6666, 0.6668, 0.0497], ["Si", 0.8334, 0.0006, 0.0492], ["Si", 0.6666, 0.1663, 0.0495], ["Si", 0.8324, 0.5, 0.0498], ["Si", 0.9995, 0.8343, 0.0494], ["Si", 0.0006, 0.3343, 0.0499], ["C", 0.1667, 0.5, 0.0624], ["C", 0.3333, 0.8333, 0.0624], ["C", 0.1667, 1.0, 0.0624], ["C", 0.3333, 0.3333, 0.0624], ["C", 0.5, 0.6667, 0.0624], ["C", 0.5, 0.1667, 0.0624], ["C", 0.6667, 0.5, 0.0624], ["C", 0.8333, 0.8333, 0.0624], ["C", 0.6667, 1.0, 0.0624], ["C", 0.8333, 0.3333, 0.0624], ["C", 0.0, 0.6667, 0.0624], ["C", 0.0, 0.1667, 0.0624], ["Si", 0.1667, 0.5, 0.1], ["Si", 0.3333, 0.8333, 0.1], ["Si", 0.1667, 1.0, 0.1], ["Si", 0.3333, 0.3333, 0.1], ["Si", 0.5, 0.6667, 0.1], ["Si", 0.5, 0.1667, 0.1], ["Si", 0.6667, 0.5, 0.1], ["Si", 0.8333, 0.8333, 0.1], ["Si", 0.6667, 1.0, 0.1], ["Si", 0.8333, 0.3333, 0.1], ["Si", 0.0, 0.6667, 0.1], ["Si", 0.0, 0.1667, 0.1], ["C", 0.1667, 0.6667, 0.1125], ["C", 0.3333, 0.0, 0.1125], ["C", 0.1667, 0.1667, 0.1125], ["C", 0.3333, 0.5, 0.1125], ["C", 0.5, 0.8333, 0.1125], ["C", 0.5, 0.3333, 0.1125], ["C", 0.6667, 0.6667, 0.1125], ["C", 0.8333, 0.0, 0.1125], ["C", 0.6667, 0.1667, 0.1125], ["C", 0.8333, 0.5, 0.1125], ["C", 0.0, 0.8333, 0.1125], ["C", 0.0, 0.3333, 0.1125], ["Si", 0.1667, 0.6667, 0.15], ["Si", 0.3333, 0.0, 0.15], ["Si", 0.1667, 0.1667, 0.15], ["Si", 0.3333, 0.5, 0.15], ["Si", 0.5, 0.8333, 0.15], ["Si", 0.5, 0.3333, 0.15], ["Si", 0.6667, 0.6667, 0.15], ["Si", 0.8333, 0.0, 0.15], ["Si", 0.6667, 0.1667, 0.15], ["Si", 0.8333, 0.5, 0.15], ["Si", 0.0, 0.8333, 0.15], ["Si", 0.0, 0.3333, 0.15], ["C", 1.0, 0.5, 0.1623], ["C", 0.1667, 0.8333, 0.1623], ["C", 0.0, 0.0, 0.1623], ["C", 0.1667, 0.3333, 0.1623], ["C", 0.3333, 0.6667, 0.1623], ["C", 0.3333, 0.1667, 0.1623], ["C", 0.5, 0.5, 0.1623], ["C", 0.6667, 0.8333, 0.1623], ["C", 0.5, 1.0, 0.1623], ["C", 0.6667, 0.3333, 0.1623], ["C", 0.8333, 0.6667, 0.1623], ["C", 0.8333, 0.1667, 0.1623], ["Si", 1.0, 0.5, 0.1999], ["Si", 0.1667, 0.8333, 0.1999], ["Si", 0.0, 0.0, 0.1999], ["Si", 0.1667, 0.3333, 0.1999], ["Si", 0.3333, 0.6667, 0.1999], ["Si", 0.3333, 0.1667, 0.1999], ["Si", 0.5, 0.5, 0.1999], ["Si", 0.6667, 0.8333, 0.1999], ["Si", 0.5, 1.0, 0.1999], ["Si", 0.6667, 0.3333, 0.1999], ["Si", 0.8333, 0.6667, 0.1999], ["Si", 0.8333, 0.1667, 0.1999], ["C", 0.1667, 0.6667, 0.2125], ["C", 0.3333, 0.0, 0.2125], ["C", 0.1667, 0.1667, 0.2125], ["C", 0.3333, 0.5, 0.2125], ["C", 0.5, 0.8333, 0.2125], ["C", 0.5, 0.3333, 0.2125], ["C", 0.6667, 0.6667, 0.2125], ["C", 0.8333, 0.0, 0.2125], ["C", 0.6667, 0.1667, 0.2125], ["C", 0.8333, 0.5, 0.2125], ["C", 0.0, 0.8333, 0.2125], ["C", 0.0, 0.3333, 0.2125], ["H", 0.1667, 0.6667, 0.2337], ["H", 0.3333, 0.0, 0.2337], ["H", 0.1667, 0.1667, 0.2337], ["H", 0.3333, 0.5, 0.2337], ["H", 0.5, 0.8333, 0.2337], ["H", 0.5, 0.3333, 0.2337], ["H", 0.6667, 0.6667, 0.2337], ["H", 0.8333, 0.0, 0.2337], ["H", 0.6667, 0.1667, 0.2337], ["H", 0.8333, 0.5, 0.2337], ["H", 0.0, 0.8333, 0.2337], ["H", 0.0, 0.3333, 0.2337], ["O", 0.0164, 0.5189, 0.5777], ["O", 0.8584, 0.2017, 0.9666], ["Ca", 0.5274, 0.5502, 0.6589], ["Zr", 0.7187, 0.8371, 0.7708], ["Ca", 0.8164, 0.4364, 0.7072], ["O", 0.6504, 0.7525, 0.6866], ["Ca", 0.7476, 0.6676, 0.713], ["O", 0.0026, 0.0153, 0.9647], ["Zr", 0.7906, 0.2244, 0.7688], ["Ca", 0.5665, 0.6145, 0.8255], ["Ca", 0.449, 0.159, 0.747], ["Ca", 0.3394, 0.3409, 0.6038], ["O", 0.9516, 0.2348, 0.916], ["O", 0.6814, 0.692, 0.6265], ["O", 0.96, 0.662, 0.7322], ["O", 0.6371, 0.8495, 0.8048], ["O", 0.6292, 0.4441, 0.6904], ["Ca", 0.4962, 0.7651, 0.7135], ["O", 0.3378, 0.5311, 0.6267], ["O", 0.9022, 0.4395, 0.7775], ["O", 0.5536, 0.2998, 0.9146], ["O", 0.5049, 0.4969, 0.9671], ["O", 0.8917, 0.221, 0.8053], ["O", 0.2853, 0.0191, 0.9243], ["Ca", 0.3791, 0.7451, 0.8157], ["O", 0.3332, 0.6668, 0.5763], ["Zr", 0.1081, 0.8603, 0.712], ["O", 0.6453, 0.3176, 0.9671], ["O", 0.9904, 0.0096, 0.5766], ["O", 0.0937, 0.7222, 0.6805], ["O", 0.7016, 0.9769, 0.7481], ["O", 0.9926, 0.5086, 0.9678], ["O", 0.3109, 0.9989, 0.6911], ["O", 0.6693, 0.3256, 0.5784], ["Ca", 0.1909, 0.1785, 0.9375], ["O", 0.5227, 0.5795, 0.8983], ["O", 0.9911, 0.8693, 0.6269], ["Ca", 0.0753, 0.4796, 0.7391], ["O", 0.4507, 0.0233, 0.6397], ["O", 0.831, 0.1709, 0.576], ["O", 0.8326, 0.666, 0.967], ["O", 0.9235, 0.9251, 0.7823], ["O", 0.5313, 0.393, 0.8364], ["O", 0.5484, 0.8561, 0.9133], ["Ca", 0.7814, 0.006, 0.9408], ["O", 0.498, 0.9929, 0.5777], ["Zr", 0.0497, 0.3998, 0.9447], ["Ca", 0.1264, 0.5154, 0.6665], ["O", 0.1581, 0.8289, 0.9672], ["O", 0.1698, 0.3404, 0.9663], ["Zr", 0.2957, 0.8488, 0.6619], ["O", 0.5011, 0.5046, 0.5767], ["Zr", 0.666, 0.396, 0.8094], ["O", 0.8593, 0.0311, 0.8655], ["O", 0.7159, 0.588, 0.7938], ["O", 0.3865, 0.5585, 0.7965], ["O", 0.8335, 0.6801, 0.5776], ["Ca", 0.6567, 0.4909, 0.6032], ["O", 0.6016, 0.2206, 0.7848], ["O", 0.0261, 0.3834, 0.6287], ["Ca", 0.8545, 0.1452, 0.7132], ["O", 0.1353, 0.6385, 0.8082], ["Zr", 0.9969, 0.4347, 0.8191], ["Ca", 0.9654, 0.6872, 0.7784], ["O", 0.2058, 0.9716, 0.7456], ["Ca", 0.4788, 0.6516, 0.943], ["Ca", 0.3196, 0.9946, 0.6011], ["Zr", 0.8351, 0.8559, 0.6022], ["Ca", 0.2968, 0.5442, 0.8817], ["Ca", 0.9842, 0.1858, 0.605], ["O", 0.812, 0.8394, 0.912], ["O", 0.6559, 0.8263, 0.9675], ["Ca", 0.4591, 0.347, 0.8808], ["O", 0.7986, 0.9938, 0.6253], ["O", 0.1588, 0.8328, 0.5756], ["Ca", 0.5074, 0.7514, 0.6079], ["O", 0.166, 0.3529, 0.5781], ["O", 0.207, 0.7123, 0.6275], ["Zr", 0.4085, 0.5029, 0.7607], ["O", 0.3629, 0.7277, 0.6773], ["O", 0.6712, 0.8335, 0.5757], ["O", 0.1872, 0.5512, 0.9189], ["O", 0.3276, 0.1696, 0.5772], ["Ca", 0.8545, 0.0177, 0.822], ["O", 0.4837, 0.7185, 0.8549], ["O", 0.7067, 0.2323, 0.732], ["Ca", 0.1036, 0.1098, 0.7571], ["Ca", 0.2971, 0.8034, 0.9384], ["Zr", 0.0125, 0.2212, 0.8798], ["Ca", 0.0123, 0.6956, 0.6056], ["Ca", 0.485, 0.2166, 0.6679], ["O", 0.8315, 0.4415, 0.833], ["Ca", 0.6681, 0.1467, 0.6045], ["O", 0.9757, 0.2395, 0.75], ["O", 0.3101, 0.5732, 0.7376], ["O", 0.2135, 0.2734, 0.8895], ["Zr", 0.4706, 0.1496, 0.9431], ["Zr", 0.1777, 0.5296, 0.6044], ["O", 0.3194, 0.6633, 0.9682], ["Ca", 0.8449, 0.8756, 0.6608], ["O", 0.3415, 0.1826, 0.9681], ["O", 0.0752, 0.3907, 0.8543], ["O", 0.6039, 0.6624, 0.7462], ["O", 0.9629, 0.9187, 0.7043], ["Ca", 0.6727, 0.4983, 0.9408], ["O", 0.9822, 0.376, 0.6987], ["O", 0.4908, 0.3488, 0.6349], ["Ca", 0.9899, 0.8337, 0.9415], ["O", 0.4953, 0.9991, 0.9654], ["O", 0.3434, 0.2949, 0.7564], ["Zr", 0.6449, 0.7966, 0.8888]]}, "structure_after_r2scan": {"lattice_angstrom": [[9.228, 5.328, 0.0], [-9.228, 5.328, 0.0], [0.0, 0.0, 50.374]], "sites_fractional": [["Si", 0.0031, 0.5024, 0.544], ["Si", 0.1644, 0.832, 0.5437], ["Si", 0.0012, 0.0053, 0.5443], ["Si", 0.1674, 0.3369, 0.5444], ["Si", 0.3343, 0.6684, 0.5428], ["Si", 0.3344, 0.1656, 0.5453], ["Si", 0.4992, 0.5008, 0.5445], ["Si", 0.6701, 0.8357, 0.5434], ["Si", 0.4996, 0.9977, 0.545], ["Si", 0.667, 0.335, 0.5453], ["Si", 0.8345, 0.6699, 0.5444], ["Si", 0.8307, 0.1674, 0.5442], ["C", 0.1675, 0.6678, 0.5309], ["C", 0.3336, 0.9994, 0.5322], ["C", 0.169, 0.1701, 0.5326], ["C", 0.3333, 0.5007, 0.5315], ["C", 0.5023, 0.8344, 0.5316], ["C", 0.5002, 0.3339, 0.5324], ["C", 0.6671, 0.6669, 0.5319], ["C", 0.8346, 0.003, 0.5314], ["C", 0.6645, 0.1673, 0.5322], ["C", 0.8348, 0.5022, 0.5326], ["C", 0.9994, 0.8366, 0.5319], ["C", 0.9998, 0.3337, 0.532], ["Si", 0.1667, 0.6667, 0.4938], ["Si", 0.3337, 0.0001, 0.4945], ["Si", 0.1672, 0.1674, 0.4945], ["Si", 0.3331, 0.4996, 0.4941], ["Si", 0.5005, 0.8338, 0.494], ["Si", 0.5, 0.3331, 0.4946], ["Si", 0.6667, 0.6663, 0.4942], ["Si", 0.8336, 0.0005, 0.494], ["Si", 0.6658, 0.1666, 0.4945], ["Si", 0.8334, 0.5003, 0.4945], ["Si", 0.9995, 0.8339, 0.4942], ["Si", 0.0, 0.3333, 0.4943], ["C", 0.1667, 0.5, 0.4816], ["C", 0.3333, 0.8333, 0.4816], ["C", 0.1667, 1.0, 0.4816], ["C", 0.3333, 0.3333, 0.4816], ["C", 0.5, 0.6667, 0.4816], ["C", 0.5, 0.1667, 0.4816], ["C", 0.6667, 0.5, 0.4816], ["C", 0.8333, 0.8333, 0.4816], ["C", 0.6667, 1.0, 0.4816], ["C", 0.8333, 0.3333, 0.4816], ["C", 0.0, 0.6667, 0.4816], ["C", 0.0, 0.1667, 0.4816], ["Si", 0.1667, 0.5, 0.444], ["Si", 0.3333, 0.8333, 0.444], ["Si", 0.1667, 1.0, 0.444], ["Si", 0.3333, 0.3333, 0.444], ["Si", 0.5, 0.6667, 0.444], ["Si", 0.5, 0.1667, 0.444], ["Si", 0.6667, 0.5, 0.444], ["Si", 0.8333, 0.8333, 0.444], ["Si", 0.6667, 1.0, 0.444], ["Si", 0.8333, 0.3333, 0.444], ["Si", 0.0, 0.6667, 0.444], ["Si", 0.0, 0.1667, 0.444], ["C", 0.1667, 0.6667, 0.4315], ["C", 0.3333, 0.0, 0.4315], ["C", 0.1667, 0.1667, 0.4315], ["C", 0.3333, 0.5, 0.4315], ["C", 0.5, 0.8333, 0.4315], ["C", 0.5, 0.3333, 0.4315], ["C", 0.6667, 0.6667, 0.4315], ["C", 0.8333, 0.0, 0.4315], ["C", 0.6667, 0.1667, 0.4315], ["C", 0.8333, 0.5, 0.4315], ["C", 0.0, 0.8333, 0.4315], ["C", 0.0, 0.3333, 0.4315], ["Si", 0.1667, 0.6667, 0.3941], ["Si", 0.3333, 0.0, 0.3941], ["Si", 0.1667, 0.1667, 0.3941], ["Si", 0.3333, 0.5, 0.3941], ["Si", 0.5, 0.8333, 0.3941], ["Si", 0.5, 0.3333, 0.3941], ["Si", 0.6667, 0.6667, 0.3941], ["Si", 0.8333, 0.0, 0.3941], ["Si", 0.6667, 0.1667, 0.3941], ["Si", 0.8333, 0.5, 0.3941], ["Si", 0.0, 0.8333, 0.3941], ["Si", 0.0, 0.3333, 0.3941], ["C", 1.0, 0.5, 0.3817], ["C", 0.1667, 0.8333, 0.3817], ["C", 0.0, 0.0, 0.3817], ["C", 0.1667, 0.3333, 0.3817], ["C", 0.3333, 0.6667, 0.3817], ["C", 0.3333, 0.1667, 0.3817], ["C", 0.5, 0.5, 0.3817], ["C", 0.6667, 0.8333, 0.3817], ["C", 0.5, 1.0, 0.3817], ["C", 0.6667, 0.3333, 0.3817], ["C", 0.8333, 0.6667, 0.3817], ["C", 0.8333, 0.1667, 0.3817], ["Si", 1.0, 0.5, 0.3441], ["Si", 0.1667, 0.8333, 0.3441], ["Si", 0.0, 0.0, 0.3441], ["Si", 0.1667, 0.3333, 0.3441], ["Si", 0.3333, 0.6667, 0.3441], ["Si", 0.3333, 0.1667, 0.3441], ["Si", 0.5, 0.5, 0.3441], ["Si", 0.6667, 0.8333, 0.3441], ["Si", 0.5, 1.0, 0.3441], ["Si", 0.6667, 0.3333, 0.3441], ["Si", 0.8333, 0.6667, 0.3441], ["Si", 0.8333, 0.1667, 0.3441], ["C", 0.1667, 0.6667, 0.3316], ["C", 0.3333, 0.0, 0.3316], ["C", 0.1667, 0.1667, 0.3316], ["C", 0.3333, 0.5, 0.3316], ["C", 0.5, 0.8333, 0.3316], ["C", 0.5, 0.3333, 0.3316], ["C", 0.6667, 0.6667, 0.3316], ["C", 0.8333, 0.0, 0.3316], ["C", 0.6667, 0.1667, 0.3316], ["C", 0.8333, 0.5, 0.3316], ["C", 0.0, 0.8333, 0.3316], ["C", 0.0, 0.3333, 0.3316], ["H", 0.1667, 0.6667, 0.3103], ["H", 0.3333, 0.0, 0.3103], ["H", 0.1667, 0.1667, 0.3103], ["H", 0.3333, 0.5, 0.3103], ["H", 0.5, 0.8333, 0.3103], ["H", 0.5, 0.3333, 0.3103], ["H", 0.6667, 0.6667, 0.3103], ["H", 0.8333, 0.0, 0.3103], ["H", 0.6667, 0.1667, 0.3103], ["H", 0.8333, 0.5, 0.3103], ["H", 0.0, 0.8333, 0.3103], ["H", 0.0, 0.3333, 0.3103], ["Si", 0.998, 0.5031, 0.0004], ["Si", 0.1648, 0.8342, 0.9989], ["Si", 0.9977, 0.0012, 0.998], ["Si", 0.1683, 0.3359, 0.0001], ["Si", 0.3292, 0.6687, 0.0004], ["Si", 0.3357, 0.1694, 0.0009], ["Si", 0.5006, 0.4985, 0.9997], ["Si", 0.6618, 0.8286, 0.9994], ["Si", 0.5005, 0.9994, 0.9993], ["Si", 0.6653, 0.3345, 0.0003], ["Si", 0.8307, 0.6654, 0.9999], ["Si", 0.8355, 0.1716, 0.9988], ["C", 0.1636, 0.6685, 0.0127], ["C", 0.3336, 0.0003, 0.0117], ["C", 0.1657, 0.167, 0.0113], ["C", 0.3337, 0.5016, 0.0119], ["C", 0.4985, 0.8339, 0.0123], ["C", 0.4999, 0.3339, 0.0132], ["C", 0.6654, 0.6657, 0.0126], ["C", 0.8317, 0.001, 0.0108], ["C", 0.6669, 0.1671, 0.0116], ["C", 0.8316, 0.4998, 0.0126], ["C", 0.9987, 0.8355, 0.0114], ["C", 0.0015, 0.3361, 0.0121], ["Si", 0.1658, 0.6671, 0.05], ["Si", 0.3335, 0.9997, 0.0497], ["Si", 0.1661, 0.1664, 0.0496], ["Si", 0.3335, 0.5002, 0.0497], ["Si", 0.4998, 0.8337, 0.0498], ["Si", 0.5002, 0.3337, 0.0502], ["Si", 0.6663, 0.6663, 0.0498], ["Si", 0.833, 0.9999, 0.0492], ["Si", 0.6667, 0.1663, 0.0496], ["Si", 0.8329, 0.4999, 0.05], ["Si", 0.9996, 0.8339, 0.0494], ["Si", 0.0003, 0.3338, 0.0498], ["C", 0.1667, 0.5, 0.0624], ["C", 0.3333, 0.8333, 0.0624], ["C", 0.1667, 1.0, 0.0624], ["C", 0.3333, 0.3333, 0.0624], ["C", 0.5, 0.6667, 0.0624], ["C", 0.5, 0.1667, 0.0624], ["C", 0.6667, 0.5, 0.0624], ["C", 0.8333, 0.8333, 0.0624], ["C", 0.6667, 1.0, 0.0624], ["C", 0.8333, 0.3333, 0.0624], ["C", 0.0, 0.6667, 0.0624], ["C", 0.0, 0.1667, 0.0624], ["Si", 0.1667, 0.5, 0.1], ["Si", 0.3333, 0.8333, 0.1], ["Si", 0.1667, 1.0, 0.1], ["Si", 0.3333, 0.3333, 0.1], ["Si", 0.5, 0.6667, 0.1], ["Si", 0.5, 0.1667, 0.1], ["Si", 0.6667, 0.5, 0.1], ["Si", 0.8333, 0.8333, 0.1], ["Si", 0.6667, 1.0, 0.1], ["Si", 0.8333, 0.3333, 0.1], ["Si", 0.0, 0.6667, 0.1], ["Si", 0.0, 0.1667, 0.1], ["C", 0.1667, 0.6667, 0.1125], ["C", 0.3333, 0.0, 0.1125], ["C", 0.1667, 0.1667, 0.1125], ["C", 0.3333, 0.5, 0.1125], ["C", 0.5, 0.8333, 0.1125], ["C", 0.5, 0.3333, 0.1125], ["C", 0.6667, 0.6667, 0.1125], ["C", 0.8333, 0.0, 0.1125], ["C", 0.6667, 0.1667, 0.1125], ["C", 0.8333, 0.5, 0.1125], ["C", 0.0, 0.8333, 0.1125], ["C", 0.0, 0.3333, 0.1125], ["Si", 0.1667, 0.6667, 0.15], ["Si", 0.3333, 0.0, 0.15], ["Si", 0.1667, 0.1667, 0.15], ["Si", 0.3333, 0.5, 0.15], ["Si", 0.5, 0.8333, 0.15], ["Si", 0.5, 0.3333, 0.15], ["Si", 0.6667, 0.6667, 0.15], ["Si", 0.8333, 0.0, 0.15], ["Si", 0.6667, 0.1667, 0.15], ["Si", 0.8333, 0.5, 0.15], ["Si", 0.0, 0.8333, 0.15], ["Si", 0.0, 0.3333, 0.15], ["C", 1.0, 0.5, 0.1623], ["C", 0.1667, 0.8333, 0.1623], ["C", 0.0, 0.0, 0.1623], ["C", 0.1667, 0.3333, 0.1623], ["C", 0.3333, 0.6667, 0.1623], ["C", 0.3333, 0.1667, 0.1623], ["C", 0.5, 0.5, 0.1623], ["C", 0.6667, 0.8333, 0.1623], ["C", 0.5, 1.0, 0.1623], ["C", 0.6667, 0.3333, 0.1623], ["C", 0.8333, 0.6667, 0.1623], ["C", 0.8333, 0.1667, 0.1623], ["Si", 1.0, 0.5, 0.1999], ["Si", 0.1667, 0.8333, 0.1999], ["Si", 0.0, 0.0, 0.1999], ["Si", 0.1667, 0.3333, 0.1999], ["Si", 0.3333, 0.6667, 0.1999], ["Si", 0.3333, 0.1667, 0.1999], ["Si", 0.5, 0.5, 0.1999], ["Si", 0.6667, 0.8333, 0.1999], ["Si", 0.5, 1.0, 0.1999], ["Si", 0.6667, 0.3333, 0.1999], ["Si", 0.8333, 0.6667, 0.1999], ["Si", 0.8333, 0.1667, 0.1999], ["C", 0.1667, 0.6667, 0.2125], ["C", 0.3333, 0.0, 0.2125], ["C", 0.1667, 0.1667, 0.2125], ["C", 0.3333, 0.5, 0.2125], ["C", 0.5, 0.8333, 0.2125], ["C", 0.5, 0.3333, 0.2125], ["C", 0.6667, 0.6667, 0.2125], ["C", 0.8333, 0.0, 0.2125], ["C", 0.6667, 0.1667, 0.2125], ["C", 0.8333, 0.5, 0.2125], ["C", 0.0, 0.8333, 0.2125], ["C", 0.0, 0.3333, 0.2125], ["H", 0.1667, 0.6667, 0.2337], ["H", 0.3333, 0.0, 0.2337], ["H", 0.1667, 0.1667, 0.2337], ["H", 0.3333, 0.5, 0.2337], ["H", 0.5, 0.8333, 0.2337], ["H", 0.5, 0.3333, 0.2337], ["H", 0.6667, 0.6667, 0.2337], ["H", 0.8333, 0.0, 0.2337], ["H", 0.6667, 0.1667, 0.2337], ["H", 0.8333, 0.5, 0.2337], ["H", 0.0, 0.8333, 0.2337], ["H", 0.0, 0.3333, 0.2337], ["O", 0.02, 0.5093, 0.5765], ["O", 0.8514, 0.1894, 0.9661], ["Ca", 0.5073, 0.5662, 0.6557], ["Zr", 0.7355, 0.7548, 0.7758], ["Ca", 0.8284, 0.3789, 0.7178], ["O", 0.6693, 0.7234, 0.6874], ["Ca", 0.7545, 0.6128, 0.7105], ["O", 0.9988, 0.007, 0.9644], ["Zr", 0.7956, 0.1432, 0.7661], ["Ca", 0.5503, 0.5332, 0.8281], ["Ca", 0.4568, 0.0953, 0.7402], ["Ca", 0.3417, 0.3277, 0.6035], ["O", 0.9516, 0.2045, 0.9154], ["O", 0.669, 0.7036, 0.6254], ["O", 0.9678, 0.6371, 0.7287], ["O", 0.6659, 0.7671, 0.8114], ["O", 0.6442, 0.3817, 0.699], ["Ca", 0.5122, 0.72, 0.7156], ["O", 0.3178, 0.5033, 0.6277], ["O", 0.9221, 0.378, 0.769], ["O", 0.5942, 0.3073, 0.9147], ["O", 0.501, 0.4905, 0.9673], ["O", 0.9056, 0.1722, 0.8035], ["O", 0.3248, 0.0593, 0.9192], ["Ca", 0.3953, 0.6896, 0.8139], ["O", 0.3337, 0.6659, 0.5754], ["Zr", 0.1247, 0.8322, 0.7102], ["O", 0.6538, 0.3303, 0.9677], ["O", 0.9956, 0.0145, 0.5772], ["O", 0.122, 0.7149, 0.6779], ["O", 0.708, 0.9158, 0.7627], ["O", 0.9949, 0.5011, 0.9674], ["O", 0.3404, 0.9774, 0.6946], ["O", 0.6687, 0.3384, 0.578], ["Ca", 0.1917, 0.1708, 0.9386], ["O", 0.5085, 0.5456, 0.9028], ["O", 0.9768, 0.8239, 0.6273], ["Ca", 0.1071, 0.408, 0.7405], ["O", 0.4659, 0.0223, 0.6404], ["O", 0.8225, 0.1664, 0.5765], ["O", 0.8286, 0.6586, 0.9677], ["O", 0.9468, 0.8487, 0.7821], ["O", 0.5301, 0.3123, 0.835], ["O", 0.5477, 0.8327, 0.9121], ["Ca", 0.7771, 0.9895, 0.9407], ["O", 0.498, 0.9874, 0.578], ["Zr", 0.0355, 0.378, 0.9446], ["Ca", 0.1265, 0.5003, 0.6654], ["O", 0.1643, 0.8365, 0.9664], ["O", 0.167, 0.3358, 0.9662], ["Zr", 0.3294, 0.8387, 0.6619], ["O", 0.4954, 0.5011, 0.577], ["Zr", 0.6546, 0.3297, 0.805], ["O", 0.8748, 0.0013, 0.8648], ["O", 0.6633, 0.5071, 0.7886], ["O", 0.3922, 0.4991, 0.7951], ["O", 0.8373, 0.6789, 0.5779], ["Ca", 0.6572, 0.5035, 0.6034], ["O", 0.6132, 0.1608, 0.7806], ["O", 0.0132, 0.4048, 0.6269], ["Ca", 0.8973, 0.1091, 0.7075], ["O", 0.1567, 0.5918, 0.8019], ["Zr", 0.0047, 0.3909, 0.8134], ["Ca", 0.0341, 0.6804, 0.7721], ["O", 0.2147, 0.8979, 0.7472], ["Ca", 0.4578, 0.6324, 0.9439], ["Ca", 0.3135, 0.9729, 0.6016], ["Zr", 0.8476, 0.8582, 0.6021], ["Ca", 0.2911, 0.4994, 0.8827], ["Ca", 0.9798, 0.195, 0.6048], ["O", 0.7963, 0.7824, 0.9123], ["O", 0.648, 0.8153, 0.9674], ["Ca", 0.4364, 0.2557, 0.884], ["O", 0.8532, 0.0033, 0.6297], ["O", 0.1535, 0.8219, 0.5757], ["Ca", 0.5087, 0.7674, 0.6046], ["O", 0.1701, 0.3494, 0.5782], ["O", 0.2421, 0.7262, 0.6259], ["Zr", 0.4431, 0.4459, 0.7609], ["O", 0.3901, 0.7059, 0.6763], ["O", 0.682, 0.8387, 0.576], ["O", 0.1819, 0.5186, 0.9187], ["O", 0.3323, 0.1581, 0.5778], ["Ca", 0.8717, 0.9715, 0.8223], ["O", 0.4746, 0.6572, 0.855], ["O", 0.7173, 0.1397, 0.7287], ["Ca", 0.1127, 0.0484, 0.7548], ["Ca", 0.3125, 0.8185, 0.9391], ["Zr", 0.0106, 0.1943, 0.8787], ["Ca", 0.0101, 0.6697, 0.6048], ["Ca", 0.5026, 0.2168, 0.6686], ["O", 0.8421, 0.4144, 0.8236], ["Ca", 0.6597, 0.1656, 0.6023], ["O", 0.988, 0.1665, 0.7474], ["O", 0.3418, 0.5116, 0.7368], ["O", 0.211, 0.2442, 0.8879], ["Zr", 0.4972, 0.1681, 0.9445], ["Zr", 0.1839, 0.5253, 0.6024], ["O", 0.3198, 0.6728, 0.9684], ["Ca", 0.8585, 0.8532, 0.6605], ["O", 0.3462, 0.178, 0.9679], ["O", 0.07, 0.357, 0.851], ["O", 0.6259, 0.6236, 0.7443], ["O", 0.0069, 0.9289, 0.7059], ["Ca", 0.6703, 0.514, 0.9384], ["O", 0.0071, 0.3478, 0.6998], ["O", 0.502, 0.3609, 0.6373], ["Ca", 0.981, 0.8186, 0.9425], ["O", 0.5002, 0.0027, 0.9654], ["O", 0.3587, 0.2338, 0.7551], ["Zr", 0.631, 0.7493, 0.8896]]}, "definitions": "The barrier for holes is the channel's valence edge less the insulator's, and that for electrons is the insulator's conduction edge less the channel's. By our own rule, the glass's valence edge passes over one filled level for every 20 anions, which in oxides usually puts it 0.2 to 0.7 eV under the highest, and with nitrogen can put it further. Its conduction edge passes over up to as many empty levels that are spread over fewer than ten atoms.", "run_times": ["r²SCAN and HSE06 on the channel's crystal (8 atoms): 8 s on 16 vCPUs (Intel Xeon).", "melt, quench and vibrations of the glass with PET-MAD, 6 runs (108 atoms): 2,008 to 2,227 s each on 4 vCPUs (AMD EPYC).", "r²SCAN relaxation of the glass in the DFT code, 6 runs (108 atoms): 171 to 905 s each on 16 vCPUs (Intel Xeon).", "levels of the glass in the DFT code, once with HSE06 and twice with dielectric-dependent PBE0, 6 runs (108 atoms): 386 to 726 s each on 16 vCPUs (Intel Xeon).", "melt and quench of the insulator on the channel with PET-MAD, 10 runs (279 atoms): 789 to 1,570 s each on 16 vCPUs (AMD EPYC, Intel Xeon).", "r²SCAN relaxation of the stack in the DFT code, 10 runs (375 atoms): 189 to 492 s each on 16 vCPUs (Intel Xeon)."]}